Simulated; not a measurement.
{"formula": "CeAg2Se3", "space_group": "P2_1/m", "property": "orbital make-up of the electronic states", "method": {"name": "r²SCAN+rVV10, with Löwdin's projections of the states", "program": "our DFT code", "known_error": "In our tests on 61 crystals, our DFT code and VASP agreed within 0.05 eV on a centre and 1 point on a share nine times in ten, but another choice of orbitals often changes a share by 10 to 60% of itself, and typically moves a centre by 0.1 eV, or by 0.3 for an early metal's d and 0.7 for a metal's p."}, "notes": ["Our DFT code projects the states on free atoms' orbitals, made orthogonal by Löwdin's method, and our own script averages over energy, so counts and shares are approximate.", "A shell's centre is the mean energy of the middle 80% of its filled states, over all its element's atoms, and its marks are the means around their 10% and 90% points. Its count includes its share of the bonds, so a formally empty shell has one too.", "Energies are from the valence-band top, and states are counted down to −12 eV, or −17 for Ce 5d and Se 4p. A shell may have gaps between its marks, so its centre is a mean and needn't be a level. Weight in a distant band can pull a mark far out, and the centre too.", "The shares of the highest filled and the lowest empty state are means over any states that are degenerate with them. Those within 0.3 eV can differ, since a flatter band nearby can outweigh that state.", "The rest of the states lies in shells that aren't named, such as most elements' outer s, or in no orbital, as between the atoms. Most metals' empty p shells aren't projected on, so their neighbours' counts and shares take in part of that weight.", "The d shell of Ce is wide enough to take in part of the neighbours' states, so its weight in the filled states can be too high.", "These states are calculated without spin–orbit coupling, which would split Ce 4f and Se 4p.", "The remaining notes are on the crystal's structure and ground state.", "r²SCAN leaves the 4f electron of trivalent Ce at the Fermi level, which can make an insulator a metal. A partly filled 4f shell has several states in r²SCAN, and a calculation can end in one that is up to 0.1 eV per atom above the lowest.", "r²SCAN+rVV10 puts Cu's and Ag's filled d levels too high, so such a compound's gap is typically 0.6 to 1.1 eV too narrow, and can close."], "caution": "The crystal's structure or ground state is in some doubt; see the notes after the results.", "structure": {"cell": {"a": 6.756, "b": 4.262, "c": 11.491, "beta": 119.76}, "sites": [["Ag", "2e", 0.0689, 0.25, 0.4352], ["Ag", "2e", 0.4901, 0.25, 0.1541], ["Ce", "2e", 0.9266, 0.25, 0.8117], ["Se", "2e", 0.2067, 0.25, 0.6957], ["Se", "2e", 0.3559, 0.25, 0.3425], ["Se", "2e", 0.7722, 0.25, 0.0109]], "relaxed_in": "r²SCAN+rVV10", "starting_structure": "a calculated one from the Alexandria database"}, "values": {"filled_shells": {"Ag 4d": {"electrons_per_atom": 9.8, "centre_eV": -3.73, "lower_mark_eV": -4.7, "upper_mark_eV": -2.0}, "Ce 5d": {"electrons_per_atom": 2.1, "centre_eV": null, "lower_mark_eV": null, "upper_mark_eV": -1.1}, "Ce 4f": {"electrons_per_atom": 1.1, "centre_eV": -1.02, "lower_mark_eV": -2.4, "upper_mark_eV": -0.3}, "Se 4p": {"electrons_per_atom": 4.6, "centre_eV": -2.59, "lower_mark_eV": -4.8, "upper_mark_eV": -0.7}}, "shares_within_0.3_eV_of_the_valence_band_top_percent": {"Se 4p": 54, "Ag 4d": 21, "Ce 4f": 18, "Ce 5d": 3, "the rest": 3}, "shares_within_0.3_eV_of_the_conduction_band_bottom_percent": {"Ce 4f": 96, "Se 4p": 2, "Ce 5d": 1, "the rest": 1}, "shares_of_the_highest_filled_state_percent": {"Se 4p": 48, "Ce 4f": 25, "Ag 4d": 21, "Ce 5d": 5, "the rest": 1}, "shares_of_the_lowest_empty_state_percent": {"Ce 4f": 99, "the rest": 1}}, "ground_state": {"method": "r²SCAN+rVV10", "program": "our DFT code", "energy_above_hull_meV_per_atom": 69, "magnetic_order": "none"}, "notes_on_the_results": {"notes": ["Part of Ce 5d lies far down, among the s bands, which pull its lower mark down to −11.5 eV, and can pull its centre too, which comes out at −3.66 eV, so neither is given as a value.", "The remaining notes are on the crystal's structure and ground state.", "The crystal's relaxation moved far from the starting structure.", "Its Ce comes out tetravalent, with no moment, which is doubtful in a compound without N, O, F or Cl: in our tests Ce was trivalent in all 30 such compounds that had a gap and a measured structure, though most of their formulas ask for that. So the real crystal, if it exists, may have moments on Ce, and then a narrower gap or none, whatever the method's usual error."]}, "run_times": {"this_property": ["Our DFT code, r²SCAN+rVV10 single point with density of states (12 atoms, 105 k-points, 702-point k-mesh for the density of states): 26 s on 16 vCPUs (AMD EPYC)."]}}